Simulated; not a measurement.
{"formula": "PtCr2O8", "space_group": "C2/m", "property": "Bader charges", "method": {"name": "r²SCAN+rVV10, with Bader's analysis of the density", "program": "our DFT code", "known_error": "In our tests on over 100 crystals, our DFT code's and VASP's mean charges of an element differed by 0.01 e in the median, and by about 0.3 e at most, in perchlorates, where our DFT code's match a calculation with all the electrons."}, "notes": ["Sites are numbered by element in the order of the structure's list, and are given only where an element's atoms differ by 0.05 e or more.", "A Bader charge is not an oxidation state: in a salt it's usually smaller, and in an alloy it also counts how the atoms share the space.", "Our own script averages the atoms' charges, and gives any maximum of the density on a bond between two like atoms of a non-metal or metalloid to those atoms.", "The values leave out spin–orbit coupling."], "caution": "The crystal's structure or ground state is in some doubt; see the notes after the results.", "structure": {"cell": {"a": 8.384, "b": 5.516, "c": 5.968, "beta": 88.48}, "sites": [["Pt", "2a", 0, 0, 0], ["Cr", "4i", 0.3583, 0, 0.2491], ["O", "4i", 0.2307, 0, 0.04], ["O", "4i", 0.2732, 0, 0.4844], ["O", "8j", 0.0238, 0.251, 0.7658]], "relaxed_in": "r²SCAN+rVV10", "starting_structure": "a calculated one, made by putting other elements into a structure from the Materials Project or the Crystallography Open Database and relaxing it with the learned potential PET-OMat"}, "values": {"mean_charges_e": {"Pt": 1.87, "Cr": 2.18, "O": -0.78}, "charges_of_unlike_sites_e": {"O1": -0.83, "O2": -0.61, "O3": -0.84}, "mean_basin_volumes_Å3": {"Pt": 11.8, "Cr": 7.3, "O": 14.0}}, "ground_state": {"method": "r²SCAN+rVV10", "program": "our DFT code", "energy_above_hull_meV_per_atom": 27, "magnetic_order": "none"}, "notes_on_the_results": {"notes": ["The remaining notes are on the crystal's structure and ground state.", "In our tests on compounds of Rh, Ir, Pd, Pt or Au with oxygen or a halogen, so narrow a gap in r²SCAN+rVV10 was typically 45 to 65% narrower than HSE06's, which may itself be too wide."]}, "run_times": {"this_property": ["Our DFT code, r²SCAN+rVV10 single point with Bader charges (11 atoms, 300 k-points): 9 s on 16 vCPUs (AMD EPYC)."]}}